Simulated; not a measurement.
{"formula": "YAuS2", "space_group": "R-3m", "property": "phonon spectrum", "method": {"name": "harmonic phonons by finite displacements in r²SCAN+rVV10", "program": "Our DFT code for the forces and phonopy 4.13 for the interpolation, with our own scripts for the force constants and sums", "known_error": "In our tests of r²SCAN, 11 of 136 crystals with a measured structure had an imaginary mode, and in 7 crystals whose lowest mode was at 20i to 73i cm⁻¹, VASP's lay within 9 cm⁻¹ of it."}, "notes": ["The force constants are from frozen waves at 8 distinct wavevectors, on a superlattice that is at least 16 Å across.", "The LO–TO splitting is from Born charges and ε∞ found by perturbation theory in our DFT code with r²SCAN.", "The zone's boundary is listed only where a wave doubles the cell.", "The dispersion's lines are in the reciprocal axes of the conventional cell, and run from Γ up to the wave that doubles the primitive cell. A point with * is interpolated, which is least sure for the lowest branches, and can make a real mode imaginary. At ζ = 0 the longitudinal modes have their shift for that direction.", "A negative frequency is an imaginary one.", "Wavevectors q are in the reciprocal axes of the conventional cell.", "The values leave out spin–orbit coupling.", "The remaining notes are on the crystal's structure and ground state.", "The gap in r²SCAN+rVV10 is typically 20 to 30% too narrow, by our tests.", "With spin–orbit coupling a gap in r²SCAN+rVV10 is usually too narrow, so it needn't be nearer the real one than the gap without."], "caution": "Some of these results are doubtful; see the notes after them.", "structure": {"cell": {"a": 4.06, "c": 22.081}, "sites": [["Y", "3a", 0, 0, 0], ["Au", "3b", 0, 0, 0.5], ["S", "6c", 0, 0, 0.3968]], "relaxed_in": "r²SCAN+rVV10", "starting_structure": "a calculated one from the Alexandria database"}, "values": {"has_imaginary_modes": true, "most_imaginary_frequency_cm-1": -11, "most_imaginary_at": "q = (0, 0, 3/2)", "highest_frequency_cm-1": 409, "optical_frequencies_at_gamma_cm-1": [64, 64, 171, 201, 201, 222, 222, 375, 409], "frequencies_at_zone_boundary_cm-1": {"q = (0, 0, 3/2)": [-11, -11, 47, 47, 103, 155, 212, 212, 213, 213, 403, 405], "q = (0, 1/2, 1)": [14, 41, 54, 86, 87, 203, 205, 226, 240, 252, 379, 390], "q = (1/2, 0, 1/2)": [34, 40, 52, 77, 94, 205, 217, 220, 229, 260, 377, 396]}, "dispersion_cm-1": {"(ζ, 0, 0)": {"ζ = 0": [0, 0, 0, 64, 66, 171, 201, 201, 222, 303, 375, 409], "ζ = 3/8*": [31, 37, 38, 75, 107, 182, 209, 226, 228, 274, 374, 398], "ζ = 3/4": [36, 41, 57, 72, 123, 135, 215, 217, 222, 270, 386, 398], "ζ = 1*": [-5, -5, 51, 51, 84, 165, 208, 208, 217, 217, 402, 406], "ζ = 9/8*": [33, 37, 56, 59, 88, 155, 204, 216, 221, 242, 394, 403], "ζ = 3/2": [14, 41, 54, 86, 87, 203, 205, 226, 240, 252, 379, 390]}, "(ζ, ζ, 0)": {"ζ = 0": [0, 0, 0, 64, 66, 171, 201, 201, 222, 303, 375, 409], "ζ = 1/6*": [23, 36, 36, 82, 131, 139, 209, 221, 232, 283, 373, 402], "ζ = 1/4": [28, 35, 42, 88, 128, 167, 224, 225, 238, 263, 374, 396], "ζ = 1/3*": [23, 37, 48, 82, 155, 156, 223, 236, 240, 253, 377, 392], "ζ = 1/2": [14, 41, 54, 86, 87, 203, 205, 226, 240, 252, 379, 390]}, "(0, 0, ζ)": {"ζ = 0": [0, 0, 0, 64, 64, 181, 201, 201, 222, 222, 400, 409], "ζ = 3/8*": [4, 4, 34, 61, 61, 179, 202, 202, 221, 221, 401, 409], "ζ = 3/4*": [4, 4, 55, 55, 66, 172, 206, 206, 219, 219, 401, 407], "ζ = 9/8*": [-8, -8, 49, 49, 92, 162, 209, 209, 216, 216, 402, 406], "ζ = 3/2": [-11, -11, 47, 47, 103, 155, 212, 212, 213, 213, 403, 405]}}, "density_of_states": {"bin_width_cm-1": 25, "percent_of_modes": [3, 17, 7, 8, 5, 3, 4, 2, 14, 11, 7, 1, 0, 0, 1, 13, 2], "percent_imaginary": "<0.1"}, "mean_frequency_cm-1": null, "zero_point_energy_meV_per_atom": null, "vibrational_entropy_J_per_K_mol_atoms": null, "isochoric_heat_capacity_J_per_K_mol_atoms": null}, "ground_state": {"method": "r²SCAN+rVV10", "program": "our DFT code", "energy_above_hull_meV_per_atom": 78, "magnetic_order": "none"}, "notes_on_the_results": {"notes": ["There are imaginary modes at 1 of the 8 wavevectors that were calculated. The lowest calculated mode is 11i cm⁻¹ at q = (0, 0, 3/2). It has 58% of its kinetic energy on Y and 42% on S, and moves the atoms mostly perpendicular to c. So the crystal would probably distort at 0 K, unless zero-point motion prevents it. Heat can make such a structure stable, which harmonic phonons can't show.", "The optical frequencies at Γ are without the shift of the longitudinal modes, which takes none above the highest.", "The sums over the modes don't count as values, since they need every mode to be real. With every imaginary mode taken as a real one of the same size, the sums over the zone give a mean frequency of 182 cm⁻¹, a zero-point energy of 33.8 meV per atom, and at 298 K an entropy of 37.1 and a heat capacity of 22.9 J/(K·mol of atoms). The lowest gap in the spectrum runs from 303 to 373 cm⁻¹.", "The remaining notes are on the crystal's structure and ground state.", "Another structure of this formula, one built by analogy with a form of YCuS₂, in space group Pnma, lies 37 meV per atom below the crystal."]}, "run_times": {"this_property": ["Our DFT code, r²SCAN+rVV10 single point, 7 runs (4 atoms, 256 k-points): 8 to 16 s each on 4 vCPUs (Intel Xeon), summing to 1.7 min.", "Our DFT code, r²SCAN+rVV10 single point, 27 runs: from 4 s (8 atoms, 128 k-points) to 29 s (16 atoms, 64 k-points) on 16 vCPUs, summing to 6.2 min.", "Our DFT code, r²SCAN DFPT permittivity and Born charges with their ground state (4 atoms, 196 k-points, further k-points of its own for the field's response): 19 s on 4 vCPUs (Intel Xeon).", "phonopy, phonon spectrum and thermal properties from given force constants (4 atoms): 2 s on 4 vCPUs (Intel Xeon).", "phonopy, phonon density of states from given force constants (4 atoms): 2 s on 4 vCPUs (Intel Xeon).", "phonopy, phonon dispersion from given force constants (4 atoms): 1 s on 4 vCPUs (Intel Xeon).", "Together these used 1.8 vCPU-hours."]}}